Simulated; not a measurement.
{"formula": "TiS", "space_group": "P-6m2", "property": "dilute substitutional solute", "of": {"solute": "Cu"}, "method": {"name": "r²SCAN supercell, relaxed in a fixed cell and corrected for its strain", "program": "dft", "known_error": "In pure non-magnetic metals, plain r²SCAN missed 22 measured heats of solution by 0.13 eV on average and up to 0.5, 32 changes of volume by 0.6 Å³ and up to 3.8, with transition metals' the worst, and 18 bindings with a vacancy by 0.07 eV and up to 0.2, and all three heats at saturation were 0.3 to 0.7 eV too high; no compound was checked."}, "notes": ["One atom of Cu took the place of one of Ti or S in a supercell of 54 atoms that repeats every 9.6 Å, and the atoms were relaxed in the fixed cell. Each of two unlike sites was calculated."], "values": {"replaces": "Ti", "heat_of_solution_from_its_element_eV": 2.03, "chemical_potential_of_the_replaced_atom_for_that_heat_from_its_element_eV": -1.56, "heat_of_solution_at_saturation_eV": 2.03, "change_of_volume_Å3_per_solute_atom": 2.8, "strongest_binding_with_a_neighbouring_vacancy_eV": 0.52, "that_vacancy_is_of": "Ti"}, "structure": {"cell": {"a": 3.266, "c": 3.212}, "sites": [["Ti", "1a", 0, 0, 0], ["S", "1d", "1/3", "2/3", 0.5]], "relaxed_in": "r²SCAN", "starting_structure": "a calculated one from the Materials Project"}, "ground_state": {"method": "r²SCAN", "program": "dft", "energy_above_hull_meV_per_atom": 0, "magnetic_order": "none"}, "notes_on_the_results": {"notes": ["Its heat of solution on Ti is 2.03 eV, counted from fcc Cu (space group Fm-3m). That is for the growth of the host that favours the solute most, with a chemical potential, counted from the element at 0 K, of −1.56 eV for Ti, in equilibrium with solid Ti₃S₄ (structure by analogy). The heat would be 2.53 eV on S, in the growth that favours each. So those differences needn't be site preferences. The Cu prefers the site of Ti to that of S by 1.74 eV where the host is grown poorest in Ti, and the site of S to that of Ti by 0.74 eV where it is poorest in S. None of the compounds of Cu that were calculated would form first in that growth, so the heat at saturation is the same. The higher the heat at saturation, the less dissolves.", "With the Cu on Ti, relaxing moves the nearest atoms: 6 S by 0.05 Å outwards. The Cu stays on the site, and as nearest neighbours has 6 S at 2.52 Å. By the cell's stress and the host's bulk modulus, each atom of Cu would swell the crystal by 2.8 Å³, or 19% of a mean atom's volume. The Cu itself has next to no moment. The cell has a net moment of 1.92 μB. The host's largest moments, up to 0.19 μB, are on 6 Ti at 3.3 Å from the solute's site. The heat is that of this magnetic state, though a real metal may screen such moments, and the functional may overstate them.", "On S the Cu would change the volume by +3.3 Å³, and has 6 Ti at 2.53 Å.", "Its binding energy with a vacancy of Ti at 3.27 Å is 0.52 eV, so they attract. There the Cu, which is on Ti, hardly moves towards the empty site or away. With other neighbours it is 0.01 eV for Ti at 3.21 Å. Each is counted from the solute and the vacancy in cells of their own, with every cell corrected for its strain. A lone vacancy takes 1.22 eV on Ti and 3.00 eV on S, in the growth for which the heat of solution is given. The binding of 0.52 eV is counted from cells with net moments of 0.6 μB for the pair, 2.6 for the lone vacancy and 1.9 for the lone Cu, which the real crystal may lack.", "With a vacancy of S at 2.48 Å, the Cu moves over half way into the empty site, and the cell lies 1.17 eV under the two apart. That can part into other defects than those two, so it isn't counted as a binding, though it may be bound.", "No site between the atoms was calculated. Each cell was relaxed again after the Cu, or a lone vacancy's neighbour, had been pushed 0.3 Å off its place, so that no symmetry could hold it. That gained no more than 0.02 eV. A lower form may still have been missed. Zero-point motion and the entropy of vibrations are left out."]}, "run_times": {"this_property": ["Choice of a supercell: 3 s on 16 vCPUs (AMD EPYC).", "r²SCAN single point, 3 runs (2 atoms, 18×18×18 k-mesh): 9 to 10 s each on 4 vCPUs (AMD EPYC), summing to 28 s.", "r²SCAN single point, 17 runs: from 34 s (53 atoms, 3×3×3 k-mesh, spin-polarised) to 8.7 min (53 atoms, 6×6×6 k-mesh, spin-polarised) on 16 vCPUs (AMD EPYC), summing to 35 min.", "r²SCAN relaxation in a fixed cell, 27 runs (3×3×3 k-mesh): from 21 s (54 atoms, 4 steps) to 2.8 min (53 atoms, spin-polarised, 6 steps) on 16 vCPUs (AMD EPYC), summing to 29 min.", "Together these used 17 vCPU-hours.", "Its runs, timed or not, include those on the perfect crystal, but not any shared ones behind its elements' energies and its competing phases."]}}